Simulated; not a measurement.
{"formula": "CsC4O3N2H4I", "space_group": "P-1", "property": "Seebeck coefficient against doping and temperature", "of": {"carriers": "electrons"}, "method": {"name": "Boltzmann equation at a constant relaxation time, on r²SCAN's bands with spin–orbit coupling", "program": "The DFT code and BoltzTraP2 26.3.1", "known_error": "In our only tests with gaps over 1 eV in r²SCAN, on three oxides and TiCoSb, whose gaps reach 2.2 eV, it fell short of all 14 measured coefficients, typically by a third. Our checks add no k-points between the lines that a note describes, so a value can occasionally be off by several times what they show, above all where many bands cross near an edge, as in a supercell."}, "notes": ["Each mass is that of one parabolic band with as many electrons and the same conductivity or Seebeck coefficient.", "The values without an axis are for grains of all orientations side by side. In so low a symmetry the axes are the conductivity's principal ones, which are found anew at each doping and temperature.", "While one sign of carrier conducts, the coefficient depends on how the relaxation time changes with energy, and not on its length. The second set of values has scattering in proportion to the density of states, which in doped crystals missed measurements by more, nearly always falling short, and sometimes had the wrong sign.", "The highest power factor is sought among the dopings of 10¹⁷ to 10²¹ per cm³ that give the coefficient the carriers' own sign, and leave the Fermi level within 0.5 eV of the gap.", "Doping only moves the Fermi level in the static crystal's bands, which is crude at 10²¹ per cm³. Phonon drag and polarons are left out, and whether the crystal can be so doped or so heated isn't calculated.", "The remaining notes are on the crystal's structure and ground state.", "The gap in r²SCAN is typically 20 to 30% too narrow, by our tests.", "With spin–orbit coupling a gap in r²SCAN is usually too narrow, so it needn't be nearer the real one than the gap without."], "caution": "Some of these results are doubtful; see the notes after them.", "values": {"net_doping_per_cm3": [1e+18, 1e+19, 1e+20, 1e+21], "seebeck_coefficient_microvolt_per_K": {"300 K": [-694, -496, -297, -91], "600 K": [-738, -539, -340, -136], "900 K": [-756, -558, -358, -154]}, "seebeck_coefficient_with_scattering_by_density_of_states_microvolt_per_K": {"300 K": [-659, -460, -262, -59], "600 K": [-716, -518, -319, -116], "900 K": [-741, -542, -343, -139]}, "seebeck_coefficient_by_axis_microvolt_per_K": {"best conducting": {"300 K": [-694, -496, -297, -89], "600 K": [-736, -538, -339, -140], "900 K": [-762, -564, -365, -165]}, "second": {"300 K": [-695, -496, -298, -94], "600 K": [-742, -543, -344, -135], "900 K": [-750, -552, -352, -142]}, "third": {"300 K": [-694, -496, -297, -90], "600 K": [-731, -532, -333, -126], "900 K": [-747, -549, -350, -143]}}, "conductivity_over_relaxation_time_1e18_per_ohm_m_s": {"300 K": [0.0012, 0.012, 0.12, 0.82], "600 K": [0.00056, 0.0056, 0.055, 0.44], "900 K": [0.00036, 0.0036, 0.036, 0.3]}, "conductivity_over_relaxation_time_by_axis_1e18_per_ohm_m_s": {"best conducting": {"300 K": [0.0019, 0.018, 0.18, 1.3], "600 K": [0.00084, 0.0084, 0.082, 0.66], "900 K": [0.00055, 0.0055, 0.054, 0.46]}, "second": {"300 K": [0.0014, 0.014, 0.14, 0.94], "600 K": [0.00068, 0.0067, 0.066, 0.53], "900 K": [0.00043, 0.0043, 0.043, 0.35]}, "third": {"300 K": [0.00041, 0.004, 0.039, 0.27], "600 K": [0.00018, 0.0018, 0.018, 0.14], "900 K": [0.00011, 0.0011, 0.011, 0.091]}}, "fermi_level_above_the_conduction_band_bottom_eV": {"300 K": [-0.17, -0.11, -0.05, 0.02], "600 K": [-0.39, -0.27, -0.15, -0.02], "900 K": [-0.62, -0.44, -0.26, -0.07]}, "conductivity_mass_in_electron_masses": {"300 K": [23, 23, 24, 34], "600 K": [50, 50, 51, 64], "900 K": [77, 77, 79, 94]}, "seebeck_mass_in_electron_masses": {"300 K": [4.7, 4.7, 4.6, 3.2], "600 K": [3.3, 3.3, 3.3, 2.7], "900 K": [2.5, 2.5, 2.5, 2.1]}, "highest_power_factor_over_relaxation_time_1e10_W_per_m_K2_s": {"300 K": 1.3, "600 K": 0.99, "900 K": 0.78}, "doping_at_that_power_factor_per_cm3": {"300 K": 3e+20, "600 K": 5e+20, "900 K": 6e+20}, "seebeck_coefficient_at_that_power_factor_microvolt_per_K": {"300 K": -203, "600 K": -202, "900 K": -203}, "gap_of_these_bands_eV": 2.85}, "structure": {"cell": {"a": 7.363, "b": 7.589, "c": 9.414, "alpha": 110.54, "beta": 101.26, "gamma": 95.92}, "sites": [["Cs", "2i", 0.1745, 0.4053, 0.289], ["C", "2i", 0.2413, 0.9198, 0.6582], ["C", "2i", 0.33, 1.0003, 0.8307], ["C", "2i", 0.359, 0.2279, 0.6487], ["C", "2i", 0.3866, 0.2132, 0.9063], ["O", "2i", 0.1521, 0.7568, 0.5882], ["O", "2i", 0.393, 0.3219, 0.5721], ["O", "2i", 0.4291, 0.2981, 0.0491], ["N", "2i", 0.2764, 0.037, 0.5801], ["N", "2i", 0.3973, 0.3097, 0.8097], ["H", "2i", 0.2411, 0.9489, 0.8935], ["H", "2i", 0.233, 0.9807, 0.4596], ["H", "2i", 0.4538, 0.454, 0.8598], ["H", "2i", 0.4603, 0.9427, 0.8461], ["I", "2i", 0.1328, 0.8417, 0.1605]], "relaxed_in": "r²SCAN", "starting_structure": "a measured one from the Crystallography Open Database"}, "ground_state": {"method": "r²SCAN", "program": "dft", "energy_above_hull_meV_per_atom": 79, "magnetic_order": "none"}, "notes_on_the_results": {"notes": ["The electrons are so heavy that they may hop rather than move in bands, which the calculation assumes.", "The bands have a gap of 2.85 eV, against a gap of 3.06 eV without spin–orbit coupling.", "Within 0.3 eV of their bottom, the conduction bands have minima at the zone-boundary point k = (0, 0, 0.5) (one valley) and at the zone-boundary point k = (0, 0, 0.5) (one valley, 0.11 eV higher). Here k is in the reciprocal axes of the conventional cell. Valleys with a barrier of under 15 meV between them count as one. Where two bands cross, the interpolation can make the crossing look like a valley.", "The sums count the calculated bands' states within 1.2 eV of the band edges, with BoltzTraP2's limit on the Fermi function's argument (fd._FD_XMAX) set to 60. For the second set, our script finds the mean squared velocity at each energy in bins of 0.005 meV, on up to eight randomly shifted k-meshes.", "BoltzTraP2 interpolated the bands from 402 k-points that symmetry leaves distinct, and misses further points near the edges by about 1 meV. The crystal's lattice planes lie up to 8.5 Å apart, so each k-point near a band edge was put on a line of 16 across the zone, at right angles to those planes. As a check, the sums were repeated with lines of half as many, and with a Fourier series that is smoother from one line to the next, each time with other random shifts. That changes the given tables of Seebeck coefficients and conductivities by 1% or less, with a coefficient's size taken as at least 86 μV/K and at most 500."]}, "run_times": {"this_property": ["r²SCAN+SOC single point with band energies, 2 runs (30 atoms, 3×3×3 k-mesh): 64 s (bands at 51 k-points) and 69 s (bands at 147 k-points) on 16 vCPUs.", "r²SCAN+SOC single point with band energies (30 atoms, 3×3×3 k-mesh, bands at 246 k-points): 4.4 min on 16 vCPUs (Intel Xeon).", "BoltzTraP2, band interpolation and Boltzmann transport, 3 runs (30 atoms, 10 bands): from 14 s (202 irreducible k-points) to 17 s (402 irreducible k-points) on 4 vCPUs (AMD EPYC), summing to 46 s.", "BoltzTraP2, band interpolation and search for valleys (30 atoms, 10 bands, 162 irreducible k-points): 2 s on 4 vCPUs (Intel Xeon).", "Together these used 1.8 vCPU-hours."]}}